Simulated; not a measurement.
{"formula": "SrPt5", "space_group": "P6/mmm", "property": "surface energy and work function", "of": {"face": "(1 0 -1 1)", "terminations": ["Pt, with Pt at 0.53 Å and SrPt2 at 1.60 Å beneath it as cut", "Pt, with SrPt2 at 1.07 Å beneath it as cut"]}, "method": {"name": "r²SCAN on a slab", "program": "dft", "known_error": "In our r²SCAN tests, work functions were 0.2 eV too low on average and up to 0.7 (37 faces of 16 crystals), and five elements' mean surface energies within 21% of measurement; compounds' are untested."}, "notes": ["The surface stress is rough: in our test on one face of a metal, it went from 0.8 to 1.9 N/m with the mesh and the thickness.", "The cut breaks 28.6 Pt–Pt (2.69 to 3.15 Å) and 22.8 Sr–Pt (3.15 to 3.49 Å) bonds per nm², for the two new faces together.", "The slab's two sides differ, so its energy and stress are their means, and any pair of numbers is in the order of the terminations.", "The slab is bare and stoichiometric. A learned potential (PET-OMat) chose its cut and starting positions, from which r²SCAN relaxed it, with its middle held. A reconstruction may have been missed, and no other thickness was tried.", "The values leave out spin–orbit coupling."], "structure": {"cell": {"a": 5.453, "c": 4.354}, "sites": [["Sr", "1a", 0, 0, 0], ["Pt", "2c", "1/3", "2/3", 0], ["Pt", "3g", 0.5, 0, 0.5]], "relaxed_in": "r²SCAN", "starting_structure": "a measured one from the Crystallography Open Database", "slab": {"atoms": 30, "thickness_A": 16.0, "surface_cell": {"a": 5.45, "b": 6.98, "gamma": 67.0}}}, "values": {"mean_surface_energy_J_per_m2": 1.76, "work_function_eV": [4.77, 4.39], "mean_tensile_surface_stress_averaged_over_directions_N_per_m": 1.5, "outer_atoms_move_out_from_slab_middle_A": [{"Pt": -0.13}, {"Pt": -0.21}]}, "ground_state": {"method": "r²SCAN", "program": "dft", "energy_above_hull_meV_per_atom": 0, "magnetic_order": "none"}, "notes_on_the_results": {"notes": ["Another cut of this face gives 1.75 J/m², as the mean of its two sides.", "Another cut of this face gives 1.76 J/m²."]}, "run_times": {"this_property": ["The learned potential PET-OMat, first guess at the structure, which DFT may not use (6 atoms): 8 s on 4 vCPUs (AMD EPYC).", "The learned potential PET-OMat, screening and relaxations of candidate slabs, 3 runs (at most 112 atoms): from 45 s (1 face) to 3.0 min (12 faces) on 16 vCPUs (AMD EPYC), summing to 4.5 min.", "r²SCAN relaxation in a fixed cell, 6 runs (cell with vacuum): from 73 s (24 atoms, 49 k-points, 4 steps) to 89 min (60 atoms, 24 k-points, 6 steps) on 16 vCPUs (AMD EPYC), summing to 2.4 h.", "r²SCAN single point, 8 runs: from 34 s (24 atoms, 100 k-points, cell with vacuum) to 34 min (60 atoms, 48 k-points, cell with vacuum) on 16 vCPUs, summing to 80 min.", "r²SCAN single point, 3 runs (6 atoms): from 16 s (1,500 k-points) to 1.9 min (2,100 k-points) on 4 vCPUs (Intel Xeon), summing to 3.5 min.", "Together these used 61 vCPU-hours.", "These runs were for 6 cuts of its faces together."]}}